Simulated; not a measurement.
{"formula": "SrSnOSe", "space_group": "Pnma", "property": "infrared spectrum", "method": {"name": "r²SCAN+rVV10, from the harmonic vibrations at Γ and the Born charges, with the response to a field in r²SCAN", "program": "dft", "known_error": "In our tests of r²SCAN on 200 measured infrared and Raman lines of 41 crystals, half of the frequencies were within 1.6% and nine in ten within 7%, soft ones worst, but no intensity was compared with a measurement."}, "notes": ["By symmetry, the optical modes are 8Ag + 4B1g + 8B2g + 4B3g, seen in Raman spectra alone; 7B1u + 3B2u + 7B3u, seen in infrared spectra alone; and 4Au, seen in neither.", "Only a few kinds of bond are examined in naming a mode's motion, so it may also stretch others.", "The lines are at their harmonic, transverse frequencies. Stability away from Γ wasn't calculated. Intensities are areas, averaged over directions and for a mole of the formula as it's written. A relative one has the largest as 100, and is null where symmetry forbids the line. Brackets give the direction of the field that is absorbed. Only the main shares of the kinetic energy are given.", "The values leave out spin–orbit coupling.", "The remaining notes are on the crystal's structure and ground state.", "The gap in r²SCAN+rVV10 is typically 20 to 30% too narrow, by our tests."], "structure": {"cell": {"a": 7.417, "b": 3.99, "c": 12.97}, "sites": [["Sr", "4c", 0.1883, 0.25, 0.0623], ["Sn", "4c", 0.1815, 0.25, 0.7917], ["O", "4c", 0.4944, 0.25, 0.5951], ["Se", "4c", 0.123, 0.25, 0.3866]], "relaxed_in": "r²SCAN+rVV10", "starting_structure": "a calculated one from the Open Quantum Materials Database"}, "values": {"infrared_active_lines": 17, "strongest_line_cm-1": 552, "its_intensity_km_per_mol": 531, "total_intensity_km_per_mol": 1814, "highest_polar_longitudinal_frequency_cm-1": 597, "lines": [{"frequency_cm-1": 31, "symmetry": "B3u (∥ a)", "relative_intensity": 0, "raman_active": false, "kinetic_energy": "Se 42%, Sn 37%, Sr 19%"}, {"frequency_cm-1": 32, "symmetry": "Ag", "relative_intensity": null, "raman_active": true, "kinetic_energy": "Sn 59%, Se 26%", "motion": "shifts SnO groups"}, {"frequency_cm-1": 38, "symmetry": "Au", "relative_intensity": null, "raman_active": false, "kinetic_energy": "Sr 37%, Sn 37%, Se 20%"}, {"frequency_cm-1": 43, "symmetry": "B2g", "relative_intensity": null, "raman_active": true, "kinetic_energy": "Se 46%, Sn 43%"}, {"frequency_cm-1": 46, "symmetry": "B1u (∥ c)", "relative_intensity": 3, "raman_active": false, "kinetic_energy": "Se 50%, Sr 39%"}, {"frequency_cm-1": 50, "symmetry": "B1g", "relative_intensity": null, "raman_active": true, "kinetic_energy": "Sn 62%, Se 34%", "motion": "shifts SnO groups"}, {"frequency_cm-1": 59, "symmetry": "B1u (∥ c)", "relative_intensity": 1, "raman_active": false, "kinetic_energy": "Sn 49%, Se 26%, Sr 21%"}, {"frequency_cm-1": 62, "symmetry": "B3g", "relative_intensity": null, "raman_active": true, "kinetic_energy": "Sn 71%, Se 26%", "motion": "shifts SnO groups"}, {"frequency_cm-1": 79, "symmetry": "B2u (∥ b)", "relative_intensity": 6, "raman_active": false, "kinetic_energy": "Sr 61%, Se 17%, Sn 17%"}, {"frequency_cm-1": 81, "symmetry": "Au", "relative_intensity": null, "raman_active": false, "kinetic_energy": "Sr 53%, Sn 33%"}, {"frequency_cm-1": 83, "symmetry": "Ag", "relative_intensity": null, "raman_active": true, "kinetic_energy": "Se 56%, Sn 35%"}, {"frequency_cm-1": 89, "symmetry": "B2g", "relative_intensity": null, "raman_active": true, "kinetic_energy": "Se 61%, Sn 19%, Sr 17%"}, {"frequency_cm-1": 99, "symmetry": "B3u (∥ a)", "relative_intensity": 0, "raman_active": false, "kinetic_energy": "Sr 52%, Sn 28%"}, {"frequency_cm-1": 103, "symmetry": "B1g", "relative_intensity": null, "raman_active": true, "kinetic_energy": "Sr 86%"}, {"frequency_cm-1": 105, "symmetry": "B3g", "relative_intensity": null, "raman_active": true, "kinetic_energy": "Sr 92%"}, {"frequency_cm-1": 112, "symmetry": "Ag", "relative_intensity": null, "raman_active": true, "kinetic_energy": "Sr 48%, Se 27%, Sn 22%"}, {"frequency_cm-1": 114, "symmetry": "B2g", "relative_intensity": null, "raman_active": true, "kinetic_energy": "Sn 48%, Se 30%, Sr 16%"}, {"frequency_cm-1": 118, "symmetry": "Ag", "relative_intensity": null, "raman_active": true, "kinetic_energy": "Sr 50%, Se 30%, Sn 18%"}, {"frequency_cm-1": 120, "symmetry": "B3u (∥ a)", "relative_intensity": 9, "raman_active": false, "kinetic_energy": "Se 53%, Sr 32%"}, {"frequency_cm-1": 121, "symmetry": "B1u (∥ c)", "relative_intensity": 0, "raman_active": false, "kinetic_energy": "Sr 50%, Se 38%"}, {"frequency_cm-1": 130, "symmetry": "B2g", "relative_intensity": null, "raman_active": true, "kinetic_energy": "Sr 67%, Sn 24%"}, {"frequency_cm-1": 137, "symmetry": "B2u (∥ b)", "relative_intensity": 35, "raman_active": false, "kinetic_energy": "Se 56%, Sn 43%", "motion": "stretches Sn–Se"}, {"frequency_cm-1": 142, "symmetry": "Au", "relative_intensity": null, "raman_active": false, "kinetic_energy": "Se 69%, Sn 30%", "motion": "stretches Sn–Se"}, {"frequency_cm-1": 144, "symmetry": "B1g", "relative_intensity": null, "raman_active": true, "kinetic_energy": "Se 57%, Sn 38%", "motion": "stretches Sn–Se"}, {"frequency_cm-1": 146, "symmetry": "B3g", "relative_intensity": null, "raman_active": true, "kinetic_energy": "Se 71%, Sn 28%", "motion": "stretches Sn–Se"}, {"frequency_cm-1": 163, "symmetry": "B1u (∥ c)", "relative_intensity": 20, "raman_active": false, "kinetic_energy": "Sr 43%, Sn 38%"}, {"frequency_cm-1": 164, "symmetry": "B2g", "relative_intensity": null, "raman_active": true, "kinetic_energy": "Sr 83%"}, {"frequency_cm-1": 168, "symmetry": "B3u (∥ a)", "relative_intensity": 8, "raman_active": false, "kinetic_energy": "Se 58%, Sn 30%", "motion": "stretches Sn–Se"}, {"frequency_cm-1": 170, "symmetry": "Ag", "relative_intensity": null, "raman_active": true, "kinetic_energy": "Sr 75%, Sn 20%"}, {"frequency_cm-1": 171, "symmetry": "B3u (∥ a)", "relative_intensity": 8, "raman_active": false, "kinetic_energy": "Sr 50%, Sn 43%"}, {"frequency_cm-1": 180, "symmetry": "Ag", "relative_intensity": null, "raman_active": true, "kinetic_energy": "Se 57%, Sn 36%", "motion": "stretches Sn–Se"}, {"frequency_cm-1": 193, "symmetry": "B1u (∥ c)", "relative_intensity": 0, "raman_active": false, "kinetic_energy": "Sn 44%, Se 43%", "motion": "stretches Sn–Se"}, {"frequency_cm-1": 198, "symmetry": "B2g", "relative_intensity": null, "raman_active": true, "kinetic_energy": "Se 54%, Sn 42%", "motion": "stretches Sn–Se"}, {"frequency_cm-1": 283, "symmetry": "B1u (∥ c)", "relative_intensity": 36, "raman_active": false, "kinetic_energy": "O 83%", "motion": "turns SnO groups"}, {"frequency_cm-1": 300, "symmetry": "B2g", "relative_intensity": null, "raman_active": true, "kinetic_energy": "O 94%", "motion": "turns SnO groups"}, {"frequency_cm-1": 304, "symmetry": "Au", "relative_intensity": null, "raman_active": false, "kinetic_energy": "O 90%", "motion": "turns SnO groups"}, {"frequency_cm-1": 304, "symmetry": "B2u (∥ b)", "relative_intensity": 52, "raman_active": false, "kinetic_energy": "O 90%", "motion": "turns SnO groups"}, {"frequency_cm-1": 305, "symmetry": "Ag", "relative_intensity": null, "raman_active": true, "kinetic_energy": "O 97%", "motion": "turns SnO groups"}, {"frequency_cm-1": 322, "symmetry": "B3g", "relative_intensity": null, "raman_active": true, "kinetic_energy": "O 95%", "motion": "turns SnO groups"}, {"frequency_cm-1": 322, "symmetry": "B1g", "relative_intensity": null, "raman_active": true, "kinetic_energy": "O 95%", "motion": "turns SnO groups"}, {"frequency_cm-1": 328, "symmetry": "B3u (∥ a)", "relative_intensity": 28, "raman_active": false, "kinetic_energy": "O 88%", "motion": "turns SnO groups"}, {"frequency_cm-1": 552, "symmetry": "B3u (∥ a)", "relative_intensity": 100, "raman_active": false, "kinetic_energy": "O 91%", "motion": "stretches Sn–O"}, {"frequency_cm-1": 555, "symmetry": "B1u (∥ c)", "relative_intensity": 35, "raman_active": false, "kinetic_energy": "O 92%", "motion": "stretches Sn–O"}, {"frequency_cm-1": 560, "symmetry": "Ag", "relative_intensity": null, "raman_active": true, "kinetic_energy": "O 91%", "motion": "stretches Sn–O"}, {"frequency_cm-1": 581, "symmetry": "B2g", "relative_intensity": null, "raman_active": true, "kinetic_energy": "O 91%", "motion": "stretches Sn–O"}]}, "ground_state": {"method": "r²SCAN+rVV10", "program": "dft", "energy_above_hull_meV_per_atom": 116, "magnetic_order": "none"}, "notes_on_the_results": {"notes": ["The Born charges, as means over directions and each element's atoms, are 2.73 for Sr, 2.20 for Sn, −2.40 for O and −2.52 for Se. A line's dipole needn't follow from the mean Born charges, since their principal values run from 1.28 to 2.67 for Sn, from −3.51 to −1.83 for O and from −3.48 to −1.77 for Se."]}, "run_times": {"this_property": ["r²SCAN+rVV10 finite-difference Γ-point phonons with their ground state (16 atoms, 48 k-points): 2.4 min on 16 vCPUs (Intel Xeon).", "r²SCAN DFPT permittivity and Born charges with their ground state (16 atoms, 48 k-points, further k-points of its own for the field's response): 56 s on 16 vCPUs (AMD EPYC).", "Together these used 53 vCPU-minutes."]}}